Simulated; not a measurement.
{"formula": "BaZrN2", "space_group": "P4/nmm", "property": "band gap", "method": {"name": "HSE06, without phonons or spin–orbit coupling, but for the values that name the coupling", "program": "dft", "known_error": "In our tests on 150 semiconductors to which it gave 1 to 4 eV, HSE06 missed the measured gap by 0.3 eV on average, and was up to about 1 eV too narrow in ionic ones."}, "notes": ["In our tests on 16 gaps under 4 eV, HSE06 with the coupling was 0.2 eV narrower than measured on average, and it can be 1 eV narrower in an ionic crystal."], "caution": "The crystal's structure or ground state is in some doubt; see the notes after the results.", "structure": {"origin_choice": 2, "cell": {"a": 4.17, "c": 8.401}, "sites": [["Ba", "2c", 0.25, 0.25, 0.3481], ["Zr", "2c", 0.25, 0.25, 0.9124], ["N", "2a", 0.75, 0.25, 0], ["N", "2c", 0.25, 0.25, 0.6754]], "relaxed_in": "r²SCAN", "starting_structure": "a calculated one from the Materials Project"}, "values": {"band_gap_eV": 2.07, "gap_type": "direct", "valence_top_at": "Z", "conduction_bottom_at": "Z", "least_direct_gap_eV": 2.07, "band_gap_with_spin_orbit_eV": 2.01}, "measured": ["Measured: band gap 1.97 eV (polycrystal, optical absorption edge).", "Measured: smallest direct gap 1.99 eV (298 K, diffuse reflectance)."], "ground_state": {"method": "r²SCAN", "program": "dft", "energy_above_hull_meV_per_atom": 0, "band_gap_eV": 1.47, "magnetic_order": "none"}, "notes_on_the_results": {"notes": ["The conduction bands are as low at Γ, to within 0.01 eV.", "The gap with spin–orbit coupling is HSE06's, less the 0.06 eV that the coupling takes from the gap in r²SCAN on this structure.", "The remaining notes are on the crystal's structure and ground state.", "Learned potentials relaxed some other structures of this formula and put them higher, and DFT didn't calculate them, so one may still be lower."]}, "run_times": {"this_property": ["HSE06 single point with band energies (8 atoms, 128 k-points, bands at 1 k-point): 19 s on 16 vCPUs (AMD EPYC).", "r²SCAN+SOC single point with band energies (8 atoms, 64 k-points, with a search for the band edges): 22 s on 16 vCPUs (AMD EPYC).", "Together these used 11 vCPU-minutes.", "Of these, the runs added for a study of the band edges with spin–orbit coupling used 5.9 vCPU-minutes."]}}